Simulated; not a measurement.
{"formula": "NaLiTl2F8", "space_group": "P2/m", "property": "orbital make-up of the electronic states", "method": {"name": "r²SCAN, with Löwdin's projections of the states", "program": "our DFT code", "known_error": "In our tests on 61 crystals, our DFT code and VASP agreed within 0.05 eV on a centre and 1 point on a share nine times in ten, but another choice of orbitals often changes a share by 10 to 60% of itself, and typically moves a centre by 0.1 eV, or by 0.3 for an early metal's d and 0.7 for a metal's p."}, "notes": ["Our DFT code projects the states on free atoms' orbitals, made orthogonal by Löwdin's method, and our own script averages over energy, so counts and shares are approximate.", "A shell's centre is the mean energy of the middle 80% of its filled states, over all its element's atoms, and its marks are the means around their 10% and 90% points. Its count includes its share of the bonds, so a formally empty shell has one too.", "What a shell has below the lowest energy that is counted, as in the 2s bands of N, O and F, is left out, so its count can be short.", "Energies are from the valence-band top, and states are counted down to −12 eV, or −17 for Tl 6s. A shell may have gaps between its marks, so its centre is a mean and needn't be a level. Weight in a distant band can pull a mark far out, and the centre too.", "The shares of the highest filled and the lowest empty state are means over any states that are degenerate with them. Those within 0.3 eV can differ, since a flatter band nearby can outweigh that state.", "The rest of the states lies in shells that aren't named, such as most elements' outer s, or in no orbital, as between the atoms. Most metals' empty p shells aren't projected on, so their neighbours' counts and shares take in part of that weight.", "These states are calculated without spin–orbit coupling, which would split Tl 6p.", "The remaining notes are on the crystal's structure and ground state.", "The gap of a halide in r²SCAN is typically 25 to 35% too narrow, by our tests."], "structure": {"cell": {"a": 5.367, "b": 3.754, "c": 7.457, "beta": 94.67}, "sites": [["Na", "1a", 0, 0, 0], ["Li", "1c", 0, 0, 0.5], ["Tl", "2n", 0.4629, 0.5, 0.7449], ["F", "2m", 0.2013, 0, 0.7239], ["F", "2m", 0.3172, 0, 0.2366], ["F", "2n", 0.253, 0.5, 0.4751], ["F", "2n", 0.26, 0.5, 0.9892]], "relaxed_in": "r²SCAN", "starting_structure": "a calculated one from the Alexandria database"}, "values": {"filled_shells": {"Tl 6s": {"electrons_per_atom": 0.6, "centre_eV": -4.45, "lower_mark_eV": -5.1, "upper_mark_eV": -3.9}, "Tl 6p": {"electrons_per_atom": 0.5, "centre_eV": -2.42, "lower_mark_eV": -3.0, "upper_mark_eV": -1.5}, "F 2p": {"electrons_per_atom": 5.6, "centre_eV": -1.37, "lower_mark_eV": -3.4, "upper_mark_eV": -0.3}}, "shares_within_0.3_eV_of_the_valence_band_top_percent": {"F 2p": 97, "the rest": 3}, "shares_within_0.3_eV_of_the_conduction_band_bottom_percent": {"Tl 6s": 48, "F 2p": 23, "Tl 6p": 1, "the rest": 28}, "shares_of_the_highest_filled_state_percent": {"F 2p": 100}, "shares_of_the_lowest_empty_state_percent": {"Tl 6s": 48, "F 2p": 20, "the rest": 32}}, "ground_state": {"method": "r²SCAN", "program": "our DFT code", "energy_above_hull_meV_per_atom": 34, "magnetic_order": "none"}, "run_times": {"this_property": ["Our DFT code, r²SCAN single point with density of states (12 atoms, 140 k-points, 1,320-point k-mesh for the density of states): 27 s on 16 vCPUs (Intel Xeon)."]}}